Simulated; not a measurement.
{"formula": "LaCu2", "space_group": "P6/mmm", "property": "relaxed structure and ground state", "method": {"name": "vdW-DF-cx", "program": "VASP 6.6.1", "in_general": "The crystal is relaxed with density functional theory in VASP, a plane-wave PAW code, using vdW-DF-cx, a nonlocal van der Waals functional, with spin. DFT starts from a learned potential's guess (PET-MAD or PET-OMat) where that lies near the starting structure, and from the starting structure too where the guess goes far. A few collinear magnetic orders are tried wherever a moment survives, and the relaxation keeps the starting symmetry unless such an order lowers it. All this is at 0 K, for perfectly ordered crystals, without zero-point energy, spin–orbit coupling or a Hubbard U. VASP gives the energies, forces and stresses, and our own optimiser moves the atoms and the cell, with the stress corrected for the finite cutoff."}, "values": {"volume_Å3_per_atom": 19.99, "density_g_per_cm3": 7.37, "formation_energy_eV_per_atom": -0.199, "band_gap_eV": 0.0, "magnetic_order": "none"}, "structure": {"cell": {"a": 4.289, "c": 3.764}, "sites": [["La", "1a", 0, 0, 0], ["Cu", "2d", "1/3", "2/3", 0.5]], "relaxed_in": "vdW-DF-cx", "starting_structure": "a measured one from the Crystallography Open Database", "before_relaxation": {"space_group": "P6/mmm", "cell": {"a": 4.345, "c": 3.819}, "sites": [["La", "1a", 0, 0, 0], ["Cu", "2d", "1/3", "2/3", 0.5]]}}, "measured": ["Measured at an unlisted temperature: a = 4.345 Å and c = 3.819 Å (Cirafici and Palenzona, Journal of the Less-Common Metals 53, 199, 1977; COD 1524225). The relaxed volume is 4.0% smaller."], "notes_on_the_results": {"notes": ["Relaxed LaCu₂: space group P6/mmm, 3 atoms in the primitive cell, 19.99 Å³ per atom, 7.37 g/cm³", "Neighbours: La has 12 Cu at 3.11 Å and 2 La at 3.76 Å. Cu has 3 Cu at 2.48 Å and 6 La at 3.11 Å.", "Formation energy: −0.199 eV per atom, from double hcp La (space group P6_3/mmc) and fcc Cu (space group Fm-3m).", "Magnetism: no moments. No lower state came from starting with parallel spins.", "Band gap (vdW-DF-cx): none, so it is a metal. The density of states at the Fermi level, averaged over about 0.1 eV, is 0.62 per eV per atom."]}, "run_times": {"this_calculation": ["VASP, vdW-DF-cx single point, 3 runs (3 atoms, light settings): from 19 s (576 k-points, spin-polarised) to 27 s (5×5×5 k-mesh, spin-polarised) on 16 vCPUs, summing to 71 s.", "The learned potential PET-OMat, finite-difference Hessian to precondition DFT's relaxation, 2 runs (3 atoms): 10 to 12 s each on 4 vCPUs (AMD EPYC).", "VASP, vdW-DF-cx relaxation, 2 runs (3 atoms): 78 s (392 k-points, 3 steps) and 2.9 min (2,058 k-points, 5 steps) on 16 vCPUs (AMD EPYC).", "VASP, vdW-DF-cx single point with band energies (3 atoms, 891 k-points, bands at 152 k-points): 44 s on 16 vCPUs (Intel Xeon).", "Together these used 99 vCPU-minutes."]}}